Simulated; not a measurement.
{"series": "The ions of MCp(vtms), in the gas", "what_changes": "the central atom, M", "about": "These values are gathered from the members' own records, and the series may have further members that aren't given here. A pair of members is compared in the methods that have both. The methods disagree on it if two put it in opposite orders, each by more than any stated margin, and it's otherwise too close to tell if one is within that margin. Signs are counted likewise. A percentage is null where the mean size is within the margin. Agreement between methods doesn't show that they're right.", "quantities": [{"quantity": "the vertical ionisation energy, in eV", "methods_and_checks": ["Single points in PySCF, in a triple-zeta basis with diffuse functions (quadruple zeta for CCSD(T)), on ωB97X-D3(BJ) structures, with a shared spin–orbit shift and, unless the value is vertical, zero-point energy. A member may never have been made. The check that follows covers only the members that are marked as within it. On 24 measured vertical ionisation energies of transition metals' compounds (d⁰ and d¹⁰ halides and oxides, metallocenes and two carbonyls), ωB97M-V is off by a mean of 0.22 eV (2.3%), which passes the limit of 5% that was set beforehand, as do its trends."], "members": [{"member": "CoCp(vtms)", "note": "In the reference determinant of B2GP-PLYP-D3(BJ), CoCp(vtms) is a mixture of spins (⟨S²⟩ is 2.50, against 2.00 for a pure triplet), which makes B2GP-PLYP-D3(BJ) less sure. ", "ωB97M-V": 7.16, "PBE0-D3(BJ)": 7.06, "r²SCAN-D4": 7.09, "B2GP-PLYP-D3(BJ)": 7.07}, {"member": "RhCp(vtms)", "note": "RhCp(vtms) has 1 further Rh–C contact at a bonding distance (2.47 Å) and 1 further Rh–H contact at a bonding distance (1.88 Å).", "ωB97M-V": 6.59, "PBE0-D3(BJ)": 6.47, "r²SCAN-D4": 6.42, "B2GP-PLYP-D3(BJ)": 6.62}, {"member": "IrCp(vtms)", "note": "IrCp(vtms) has 1 further Ir–C contact at a bonding distance (2.43 Å) and 1 further Ir–H contact at a bonding distance (1.83 Å).", "ωB97M-V": 6.54, "PBE0-D3(BJ)": 6.44, "r²SCAN-D4": 6.38, "B2GP-PLYP-D3(BJ)": 6.55}], "agreement": {"margin": 0.05, "all methods": {"on_each_member's_sign": {"agree": 3, "disagree": 0}, "on_each_pair's_order": {"agree": 2, "disagree": 0, "too_close_to_tell": 1}}, "PBE0-D3(BJ) against ωB97M-V": {"on_each_member's_sign": {"agree": 3, "disagree": 0}, "on_each_pair's_order": {"agree": 2, "disagree": 0, "too_close_to_tell": 1}, "mean_difference": -0.107, "mean_absolute_difference_as_percent_of_the_mean_size": 1.6, "mean_absolute_difference_in_changes_between_members_as_percent_of_their_mean_size": 3.2}, "r²SCAN-D4 against ωB97M-V": {"on_each_member's_sign": {"agree": 3, "disagree": 0}, "on_each_pair's_order": {"agree": 2, "disagree": 0, "too_close_to_tell": 1}, "mean_difference": -0.133, "mean_absolute_difference_as_percent_of_the_mean_size": 2.0, "mean_absolute_difference_in_changes_between_members_as_percent_of_their_mean_size": 16.1}, "B2GP-PLYP-D3(BJ) against ωB97M-V": {"on_each_member's_sign": {"agree": 3, "disagree": 0}, "on_each_pair's_order": {"agree": 2, "disagree": 0, "too_close_to_tell": 1}, "mean_difference": -0.0167, "mean_absolute_difference_as_percent_of_the_mean_size": 0.6, "mean_absolute_difference_in_changes_between_members_as_percent_of_their_mean_size": 19.4}}}, {"quantity": "the adiabatic ionisation energy, in eV", "methods_and_checks": ["Single points in PySCF, in a triple-zeta basis with diffuse functions (quadruple zeta for CCSD(T)), on ωB97X-D3(BJ) structures, with a shared spin–orbit shift and, unless the value is vertical, zero-point energy. A member may never have been made. Each ion has the lowest form that any start reached. Other isomers weren't searched for, and may lie lower. The check that follows covers only the members that are marked as within it. On 23 measured adiabatic ionisation energies of transition metals' compounds (small oxides, carbonyls, Cp compounds and three monofluorides), ωB97M-V is off by a mean of 0.22 eV (2.9%), which passes the limit of 5% that was set beforehand, as do its trends."], "members": [{"member": "CoCp(vtms)", "note": "The methods disagree on the spin of CoCp(vtms)⁺: the doublet is lower in r²SCAN-D4 and B2GP-PLYP-D3(BJ), by up to 0.42 eV. The relaxed CoCp(vtms)⁺ is taken as the quartet in every method. In the reference determinant of B2GP-PLYP-D3(BJ), CoCp(vtms) is a mixture of spins (⟨S²⟩ is 2.50, against 2.00 for a pure triplet), which makes B2GP-PLYP-D3(BJ) less sure. Its own record has more doubts.", "ωB97M-V": 6.46, "PBE0-D3(BJ)": 6.46, "r²SCAN-D4": 6.66, "B2GP-PLYP-D3(BJ)": 6.39}, {"member": "RhCp(vtms)", "note": "RhCp(vtms) has 1 further Rh–C contact at a bonding distance (2.47 Å) and 1 further Rh–H contact at a bonding distance (1.88 Å).", "ωB97M-V": 6.27, "PBE0-D3(BJ)": 6.22, "r²SCAN-D4": 6.22, "B2GP-PLYP-D3(BJ)": 6.38}, {"member": "IrCp(vtms)", "note": "IrCp(vtms) has 1 further Ir–C contact at a bonding distance (2.43 Å) and 1 further Ir–H contact at a bonding distance (1.83 Å).", "ωB97M-V": 6.27, "PBE0-D3(BJ)": 6.21, "r²SCAN-D4": 6.19, "B2GP-PLYP-D3(BJ)": 6.32}], "agreement": {"margin": 0.05, "all methods": {"on_each_member's_sign": {"agree": 3, "disagree": 0}, "on_each_pair's_order": {"agree": 1, "disagree": 0, "too_close_to_tell": 2}}, "PBE0-D3(BJ) against ωB97M-V": {"on_each_member's_sign": {"agree": 3, "disagree": 0}, "on_each_pair's_order": {"agree": 2, "disagree": 0, "too_close_to_tell": 1}, "mean_difference": -0.0367, "mean_absolute_difference_as_percent_of_the_mean_size": 0.6, "mean_absolute_difference_in_changes_between_members_as_percent_of_their_mean_size": 31.6}, "r²SCAN-D4 against ωB97M-V": {"on_each_member's_sign": {"agree": 3, "disagree": 0}, "on_each_pair's_order": {"agree": 2, "disagree": 0, "too_close_to_tell": 1}, "mean_difference": 0.0233, "mean_absolute_difference_as_percent_of_the_mean_size": 1.7, "mean_absolute_difference_in_changes_between_members_as_percent_of_their_mean_size": 147.4}, "B2GP-PLYP-D3(BJ) against ωB97M-V": {"on_each_member's_sign": {"agree": 3, "disagree": 0}, "on_each_pair's_order": {"agree": 1, "disagree": 0, "too_close_to_tell": 2}, "mean_difference": 0.03, "mean_absolute_difference_as_percent_of_the_mean_size": 1.2, "mean_absolute_difference_in_changes_between_members_as_percent_of_their_mean_size": 94.7}}}, {"quantity": "the adiabatic electron affinity, in eV", "methods_and_checks": ["Single points in PySCF, in a triple-zeta basis with diffuse functions (quadruple zeta for CCSD(T)), on ωB97X-D3(BJ) structures, with a shared spin–orbit shift and, unless the value is vertical, zero-point energy. A member may never have been made. Each ion has the lowest form that any start reached. Other isomers weren't searched for, and may lie lower. The check that follows covers only the members that are marked as within it. On 36 measured adiabatic electron affinities of transition metals' compounds (mostly oxides and carbonyls, with only two halides), ωB97M-V is off by a mean of 0.20 eV (9.8%), which passes the limit of 12% that was set beforehand, as do its trends."], "members": [{"member": "CoCp(vtms)", "note": "In the reference determinant of B2GP-PLYP-D3(BJ), CoCp(vtms) is a mixture of spins (⟨S²⟩ is 2.50, against 2.00 for a pure triplet), which makes B2GP-PLYP-D3(BJ) less sure. Its own record has more doubts.", "ωB97M-V": 0.82, "PBE0-D3(BJ)": 0.77, "r²SCAN-D4": 1.07, "B2GP-PLYP-D3(BJ)": 1.36}, {"member": "RhCp(vtms)", "note": "RhCp(vtms) has 1 further Rh–C contact at a bonding distance (2.47 Å) and 1 further Rh–H contact at a bonding distance (1.88 Å). RhCp(vtms)⁻ has 1 stretched or broken Rh–C bond (3.66 Å) and 1 stretched or broken Rh–H bond (3.18 Å). So this value isn't comparable with an intact ion's.", "ωB97M-V": 1.05, "PBE0-D3(BJ)": 0.99, "r²SCAN-D4": 1.03, "B2GP-PLYP-D3(BJ)": 0.88}, {"member": "IrCp(vtms)", "note": "IrCp(vtms) has 1 further Ir–C contact at a bonding distance (2.43 Å) and 1 further Ir–H contact at a bonding distance (1.83 Å). IrCp(vtms)⁻ has 1 stretched or broken Ir–C bond (3.65 Å) and 1 stretched or broken Ir–H bond (3.20 Å). So this value isn't comparable with an intact ion's.", "ωB97M-V": 0.89, "PBE0-D3(BJ)": 0.82, "r²SCAN-D4": 0.93, "B2GP-PLYP-D3(BJ)": 0.82}], "agreement": {"margin": 0.05, "all methods": {"on_each_member's_sign": {"agree": 3, "disagree": 0}, "on_each_pair's_order": {"agree": 1, "disagree": 2}}, "PBE0-D3(BJ) against ωB97M-V": {"on_each_member's_sign": {"agree": 3, "disagree": 0}, "on_each_pair's_order": {"agree": 2, "disagree": 0, "too_close_to_tell": 1}, "mean_difference": -0.06, "mean_absolute_difference_as_percent_of_the_mean_size": 6.5, "mean_absolute_difference_in_changes_between_members_as_percent_of_their_mean_size": 8.7}, "r²SCAN-D4 against ωB97M-V": {"on_each_member's_sign": {"agree": 3, "disagree": 0}, "on_each_pair's_order": {"agree": 1, "disagree": 1, "too_close_to_tell": 1}, "mean_difference": 0.09, "mean_absolute_difference_as_percent_of_the_mean_size": 11.2, "mean_absolute_difference_in_changes_between_members_as_percent_of_their_mean_size": 117.4}, "B2GP-PLYP-D3(BJ) against ωB97M-V": {"on_each_member's_sign": {"agree": 3, "disagree": 0}, "on_each_pair's_order": {"agree": 1, "disagree": 2}, "mean_difference": 0.1, "mean_absolute_difference_as_percent_of_the_mean_size": 28.3, "mean_absolute_difference_in_changes_between_members_as_percent_of_their_mean_size": 308.7}}}, {"quantity": "the peak of the total cross section for ionisation by electrons, in Å²", "methods_and_checks": ["The binary-encounter-Bethe (BEB) model, on PySCF's Hartree–Fock orbitals with its threshold moved to DFT's ionisation energy, or on G₀W₀'s levels from ωB97X-D3(BJ). Both have core potentials beyond Ne. On 1 measured peak cross section of a transition metal's compound, BEB on Hartree–Fock's levels is off by 0.30 Å² (2.0%), but that is too few to judge."], "members": [{"member": "CoCp(vtms)", "note": "In the reference determinant of B2GP-PLYP-D3(BJ), CoCp(vtms) is a mixture of spins (⟨S²⟩ is 2.50, against 2.00 for a pure triplet), which makes B2GP-PLYP-D3(BJ) less sure. ", "BEB on Hartree–Fock's levels": 29.6, "BEB on G₀W₀'s levels": 34.4}, {"member": "RhCp(vtms)", "note": "RhCp(vtms) has 1 further Rh–C contact at a bonding distance (2.47 Å) and 1 further Rh–H contact at a bonding distance (1.88 Å).", "BEB on Hartree–Fock's levels": 33.2, "BEB on G₀W₀'s levels": 39.5}, {"member": "IrCp(vtms)", "note": "IrCp(vtms) has 1 further Ir–C contact at a bonding distance (2.43 Å) and 1 further Ir–H contact at a bonding distance (1.83 Å).", "BEB on Hartree–Fock's levels": 34.2, "BEB on G₀W₀'s levels": 40.5}], "agreement": {"BEB on G₀W₀'s levels against BEB on Hartree–Fock's levels": {"on_each_member's_sign": {"agree": 3, "disagree": 0}, "on_each_pair's_order": {"agree": 3, "disagree": 0}, "mean_difference": 5.8, "mean_absolute_difference_as_percent_of_the_mean_size": 17.9, "mean_absolute_difference_in_changes_between_members_as_percent_of_their_mean_size": 32.6}}}, {"quantity": "the mean static electronic polarisability, in Å³", "methods_and_checks": ["ωB97M-V without its VV10 term, in PySCF, with all electrons in x2c-TZVPPall and diffuse functions. The polarisability is the electronic part alone, from the dipole in small static fields. The check that follows covers only the members that are marked as within it. On 16 measured polarisabilities (of hydrides, halides, three metallocenes and OsO4), ωB97M-V is off by a mean of 0.31 Å³ (3.6%), which passes the limit of 6% that was set beforehand, as do its trends."], "members": [{"member": "CoCp(vtms)", "note": "In the reference determinant of B2GP-PLYP-D3(BJ), CoCp(vtms) is a mixture of spins (⟨S²⟩ is 2.50, against 2.00 for a pure triplet), which makes B2GP-PLYP-D3(BJ) less sure. ", "ωB97M-V": 25.0}, {"member": "RhCp(vtms)", "note": "RhCp(vtms) has 1 further Rh–C contact at a bonding distance (2.47 Å) and 1 further Rh–H contact at a bonding distance (1.88 Å).", "ωB97M-V": 25.7}, {"member": "IrCp(vtms)", "note": "IrCp(vtms) has 1 further Ir–C contact at a bonding distance (2.43 Å) and 1 further Ir–H contact at a bonding distance (1.83 Å).", "ωB97M-V": 25.7}]}]}